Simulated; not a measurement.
{"formula": "CoNi3Si4", "space_group": "Pm", "property": "surface energy and work function", "of": {"face": "(0 0 1)", "terminations": ["Si, with Ni at 0.61 Å beneath it as cut", "Si, with Ni at 0.67 Å, Ni at 1.33 Å, Si at 1.98 Å, Si at 2.88 Å and Co at 3.49 Å beneath it as cut"]}, "method": {"name": "r²SCAN on a slab", "program": "dft", "known_error": "In our r²SCAN tests, work functions were 0.2 eV too low on average and up to 0.7 (37 faces of 16 crystals), and five elements' mean surface energies within 21% of measurement; compounds' are untested."}, "notes": ["The slab has no spin, so any moment that Co or Ni would take up at the face is left out.", "The surface stress is rough: in our test on one face of a metal, it went from 0.8 to 1.9 N/m with the mesh and the thickness.", "The cut breaks 18.0 Ni–Si (2.26 to 2.37 Å), 12.0 Ni–Ni (2.71 Å), 12.0 Si–Si (2.58 Å) and 6.0 Co–Si (2.33 Å) bonds per nm², for the two new faces together.", "The slab's two sides differ, so its energy and stress are their means, and any pair of numbers is in the order of the terminations.", "The slab is bare and stoichiometric. A learned potential (PET-OMat) chose its cut and starting positions, from which r²SCAN relaxed it, with its middle held. A reconstruction may have been missed, and no other thickness was tried.", "The remaining notes are on the crystal's structure and ground state.", "r²SCAN puts the magnetic metals Cr, Fe and Co too low in energy beside many of their compounds, so one that has been made can seem unstable, most of all where that element is among its competing phases."], "values": {"mean_surface_energy_J_per_m2": 2.04, "work_function_eV": [4.59, 4.56], "mean_tensile_surface_stress_averaged_over_directions_N_per_m": -0.7, "outer_atoms_move_out_from_slab_middle_A": [{"Si": {"least": -0.44, "greatest": -0.1}}, {"Si": {"least": -0.49, "greatest": -0.12}}]}, "structure": {"cell": {"a": 5.121, "b": 3.258, "c": 5.655, "beta": 90.17}, "sites": [["Co", "1a", 0, 0, 0], ["Ni", "1a", 0.4987, 0, 0.118], ["Ni", "1b", 0.013, 0.5, 0.6169], ["Ni", "1b", 0.5121, 0.5, 0.5003], ["Si", "1a", 0.3228, 0, 0.7329], ["Si", "1a", 0.8298, 0, 0.3821], ["Si", "1b", 0.1814, 0.5, 0.2266], ["Si", "1b", 0.6952, 0.5, 0.8909]], "relaxed_in": "r²SCAN", "starting_structure": "a calculated one from the Materials Project", "slab": {"atoms": 48, "thickness_A": 17.0, "surface_cell": {"a": 5.12, "b": 6.52, "gamma": 90.0}}}, "ground_state": {"method": "r²SCAN", "program": "dft", "energy_above_hull_meV_per_atom": 8, "magnetic_order": "none"}, "notes_on_the_results": {"notes": ["Relaxing doubles the face's cell."]}, "run_times": {"this_property": ["The learned potential PET-OMat, first guess at the structure, which DFT may not use (8 atoms): 8 s on 4 vCPUs (Intel Xeon).", "The learned potential PET-OMat, screening and relaxations of candidate slabs, 3 runs (at most 112 atoms): from 72 s (1 face) to 6.6 min (14 faces) on 16 vCPUs (AMD EPYC), summing to 9.1 min.", "r²SCAN relaxation in a fixed cell (32 atoms, 48 k-points, cell with vacuum, 4 steps): 6 s on one H100 GPU.", "r²SCAN relaxation in a fixed cell, 3 runs (cell with vacuum): from 46 s (24 atoms, 84 k-points, 5 steps) to 2.4 min (48 atoms, 48 k-points, 5 steps) on 16 vCPUs (AMD EPYC), summing to 4.6 min.", "r²SCAN single point, 8 runs: from 25 s (8 atoms, 2,210 k-points) to 3.3 min (48 atoms, 99 k-points, cell with vacuum) on 16 vCPUs (AMD EPYC), summing to 11 min.", "Together these used 6.5 vCPU-hours and 6 s of an H100.", "These runs were for 4 cuts of its faces together."]}}